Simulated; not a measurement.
{"formula": "Sc8AuGa2", "space_group": "C2/m", "property": "magnetic ground state among collinear orders", "method": {"name": "r²SCAN", "program": "dft", "known_error": "On metals with no moment on V to Ni or in an f shell in our tests, it told rightly whether a magnet has a net moment or is an antiferromagnet in 4 of 7, gave moments to 7 of 18 that have no magnetic order, and made weak magnets' moments several times too large. Its competing phases and elements may have used any of our builds. Put on one zero, their energies agreed within 0.13 meV per atom in nine of ten, but about one magnetic run in fifty ended in another state."}, "notes": ["The moments are spins alone, and a site's is that within a sphere whose radius is about 0.4 of its atom's shortest bond.", "A label such as Sc1 counts that element's sites, in the structure's order.", "The values with spin–orbit coupling rest on a further run, with no atom moved and the spins started along c. All the others leave it out."], "caution": "Some of these results are doubtful; see the notes after them.", "structure": {"cell": {"a": 17.231, "b": 4.607, "c": 6.292, "beta": 104.27}, "sites": [["Sc", "4i", 0.0933, 0, 0.4681], ["Sc", "4i", 0.16, 0, 0.9784], ["Sc", "4i", 0.2893, 0, 0.6822], ["Sc", "4i", 0.4762, 0, 0.2305], ["Au", "2a", 0, 0, 0], ["Ga", "4i", 0.3161, 0, 0.2613]], "relaxed_in": "r²SCAN", "starting_structure": "a calculated one from the Alexandria database"}, "values": {"magnetic_order": "antiferromagnetic", "kind_of_order_is_decided_in_this_method": true, "net_moment_μB_per_formula_unit": 0.0, "site_moments_μB": {"Sc1": [0.26, -0.26], "Sc2": [0.26, -0.26], "Sc3": [0.25, -0.25], "Sc4": [0.07, -0.07], "Ga": [0.03, -0.03]}, "with_spin_orbit": {"sizes_of_spin_moments_μB": {"Sc": {"from": 0.07, "to": 0.26}}}, "without_it_on_the_same_k_points": {"sizes_of_spin_moments_μB": {"Sc": {"from": 0.07, "to": 0.26}}}, "list_of_orders": [{"order": "the ground state's order (spins opposed in all of the Sc1–Sc1 pairs at 3.32 Å and all of the Sc2–Sc2 pairs at 5.58 Å)", "energy_meV_per_magnetic_atom": -2.3}, {"order": "parallel spins (0.2 μB on only 1/3 of the Sc)", "energy_meV_per_magnetic_atom": 0}, {"order": "spins opposed in all of the Sc2–Sc2 pairs at 5.58 Å (0.2 μB on only 1/3 of the Sc)", "energy_meV_per_magnetic_atom": 0.3}]}, "ground_state": {"method": "r²SCAN", "program": "dft", "energy_above_hull_meV_per_atom": 96}, "notes_on_the_results": {"notes": ["By their coarse meshes of k-points, the list's energies can be several meV off.", "Spins are parallel out to 3.31 Å, and opposed in all of the Sc1–Sc1 pairs at 3.34 Å and in none of the Sc1–Sc3 pairs at 3.35 Å. DFT often gives a metal weak moments that the real one lacks, so this one's may not be real.", "This is the lowest state found from 13 collinear starts. The list's distances and energies, per magnetic atom, are from rougher runs with fewer k-points, on the structure relaxed from parallel spins. With the two compared states relaxed and with the full k-points, this state lies 4.2 meV per magnetic atom below parallel spins. The list leaves out the state without moments, which lies at +2.7. The atoms that count as magnetic here are 3/4 of the Sc."]}}